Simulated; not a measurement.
{"formula": "MgZn4In", "space_group": "F-43m", "property": "plasma frequency and Fermi velocity", "method": {"name": "r²SCAN", "program": "The DFT code and BoltzTraP2 26.3.1", "known_error": "In our tests on 28 metals, its plasma frequencies missed the measured ones by 13% in the median and were mostly too high, most of all in the magnets Fe and FeSn, at 1.7 and 2.6 times the measured."}, "notes": ["BoltzTraP2 interpolated the bands from 455 irreducible k-points. The sums over the Fermi surface are at 300 K, without spin–orbit coupling. The plasma frequency is Drude's, unscreened. All electrons are taken to have one mean free path λ, which isn't calculated. Correlations that make electrons heavier are left out."], "values": {"plasma_frequency_eV": 8.41, "rms_fermi_velocity_1e5_m_per_s": 11.8, "resistivity_times_mean_free_path_1e-16_ohm_m2": 8.66}, "structure": {"cell": {"a": 7.419}, "sites": [["Mg", "4a", 0, 0, 0], ["Zn", "16e", 0.6259, 0.6259, 0.6259], ["In", "4c", 0.25, 0.25, 0.25]], "relaxed_in": "r²SCAN", "starting_structure": "a calculated one from the Alexandria database"}, "ground_state": {"method": "r²SCAN", "program": "dft", "energy_above_hull_meV_per_atom": 74, "magnetic_order": "none"}, "notes_on_the_results": {"notes": ["On their own k-mesh, these sums have 0.33 states per eV and atom at the Fermi level."]}, "run_times": {"this_property": ["r²SCAN single point with band energies, 6 runs (6 atoms, 432 k-points): from 7 s (bands at 35 k-points) to 31 s (bands at 320 k-points) on 4 vCPUs (AMD EPYC), summing to 2.0 min.", "r²SCAN single point with band energies (6 atoms, 432 k-points, bands at 455 k-points): 14 s on 16 vCPUs (AMD EPYC).", "BoltzTraP2, band interpolation and Boltzmann transport, 4 runs (6 atoms, 5 bands): from 10 s (195 irreducible k-points) to 11 s (455 irreducible k-points) on 4 vCPUs (AMD EPYC), summing to 43 s.", "Together these used 15 vCPU-minutes."]}}